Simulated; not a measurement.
{"formula": "Y6NiIn2", "space_group": "P-62m", "property": "Bader charges", "method": {"name": "r²SCAN, with Bader's analysis of the density", "program": "our DFT code", "known_error": "In our tests on over 100 crystals, our DFT code's and VASP's mean charges of an element differed by 0.01 e in the median, and by about 0.3 e at most, in perchlorates, where our DFT code's match a calculation with all the electrons."}, "notes": ["A Bader charge is not an oxidation state: in a salt it's usually smaller, and in an alloy it also counts how the atoms share the space.", "Our own script averages the atoms' charges, and gives any maximum of the density on a bond between two like atoms of a non-metal or metalloid to those atoms.", "Electrons between the atoms, as in an electride, count as an atom's unless the density has a maximum there.", "The remaining notes are on the crystal's structure and ground state.", "r²SCAN can give a metal moments that are too large, or that the real one lacks, and can choose the wrong order."], "structure": {"cell": {"a": 8.721, "c": 3.792}, "sites": [["Y", "3f", 0.4032, 0, 0], ["Y", "3g", 0.7629, 0, 0.5], ["Ni", "1a", 0, 0, 0], ["In", "2d", "1/3", "2/3", 0.5]], "relaxed_in": "r²SCAN", "starting_structure": "a calculated one from the Alexandria database"}, "values": {"mean_charges_e": {"Y": 1.22, "Ni": -2.85, "In": -2.24}, "mean_basin_volumes_Å3": {"Y": 21.3, "Ni": 35.2, "In": 43.5}}, "ground_state": {"method": "r²SCAN", "program": "our DFT code", "energy_above_hull_meV_per_atom": 16, "magnetic_order": "ferromagnetic"}, "run_times": {"this_property": ["Our DFT code, r²SCAN single point with Bader charges (9 atoms, 468 k-points, spin-polarised): 3.4 min on 4 vCPUs (AMD EPYC)."]}}